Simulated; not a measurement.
{"formula": "La3MnAlSe7", "space_group": "P6_3", "property": "lattice thermal conductivity", "of": {"temperature_K": 600}, "method": {"name": "the phonons' Boltzmann equation with three-phonon, four-phonon and isotope scattering but none by spins, and wave-like tunnelling between branches, on forces from r²SCAN+rVV10", "program": "The DFT code, phono3py 4.13 and FourPhonon 1.3, with our own scripts for the force constants", "known_error": "In our test of r²SCAN near 300 K on 7 crystals with such strongly damped phonons, it was typically a factor of 1.4 from the measured value, and mostly too low. None of those was a metal or a magnet, or held hydrogen."}, "notes": ["The crystal is taken as perfectly ordered, and any mixing of its elements on one kind of site, as in a solid solution, would usually lower the conductivity, and greatly if their masses differ widely.", "The conductivity is a mean over directions, for the perfect lattice as it is at 0 K, whether or not that survives to this temperature.", "The force constants were fitted to the forces in 58 randomly displaced supercells, with Born charges found by perturbation theory with PBEsol+U, on the crystal as relaxed in that, with a U of 3.9 eV on Mn.", "The forces are those of the antiferromagnetic state that was calculated, at 0 K. Heat that the spins carry is left out, and so is their scattering of phonons. That scattering would lower the lattice's part, above all where the spins are disordered. In our test at 300 K, MnF₂, MnO and MnTe, and NiO and Fe₂O₃ with a U, came out at 0.7 to 1.4 times their measured conductivities, but Cr₂O₃ at 3.4 times.", "The strongest bonds set the cubic forces' share, which says little of a loosely held atom.", "The carriers' medians are weighted by the heat that each mode carries, and that of the free path needn't be the product of the other two. These medians follow whichever modes still carry the heat, so more scattering can raise them.", "Branches are counted from the lowest at each wavevector.", "The phonons' mesh has 225 wavevectors, and a listed mode's share of the heat is that of all its equivalent wavevectors together. The modes nearest Γ also stand for the longer waves that the mesh misses, so their shares, and those of the lowest frequencies, depend on the mesh.", "Tunnelling between branches is in the conductivity, and is left out of the shares of the heat and of the medians.", "An element's sites are numbered in the order in which the structure lists them.", "The heat capacity and the diffusivity too are the vibrations' alone.", "Wavevectors q are in the reciprocal axes of the conventional cell.", "The remaining notes are on the crystal's structure and ground state.", "Without a U, the gap in r²SCAN+rVV10 of a compound with moments on an open d shell can be several times too narrow.", "r²SCAN+rVV10 can choose the wrong magnetic order, or give one to a crystal that really has none."], "caution": "Some of these results are doubtful; see the notes after them.", "values": {"conductivity_W_per_m_K": 0.73, "conductivity_by_axis_W_per_m_K": {"a": 0.64, "b": 0.64, "c": 0.91}, "isotopically_pure_conductivity_W_per_m_K": 0.73, "conductivity_in_100_nm_grains_W_per_m_K": 0.64, "conductivity_by_axis_within_one_100_nm_grain_W_per_m_K": {"a": 0.56, "b": 0.56, "c": 0.79}, "frequency_below_which_heat_is_carried_in_100_nm_grains_cm-1": {"50%": 31, "90%": 92}, "percent_of_heat_by_the_lowest_three_branches_in_100_nm_grains": 71, "lattice_thermal_diffusivity_mm2_per_s": 0.46, "isochoric_heat_capacity_MJ_per_m3_K": 1.6, "heat_carriers": {"median_free_path_nm": 18, "median_speed_km_per_s": 2.1, "median_lifetime_ps": 5.9, "percent_of_heat_capacity_that_carries_half_the_heat": 0.39}, "frequency_below_which_heat_is_carried_cm-1": {"50%": 29, "90%": 79}, "percent_of_heat_by_frequency_cm-1": {"0 to 20": 22, "20 to 40": 50, "40 to 60": 12, "60 to 80": 7, "80 to 100": 2, "100 to 120": 3, "over 120": 5}, "percent_of_heat_by_branch": {"1": 27, "2": 25, "3": 25, "4": 3, "5": 3, "6": 2, "7 to 72": 17}, "modes_that_carry_the_most_heat": [{"branch": 3, "at": "q = (1/5, 0, 1/9)", "equivalent_wavevectors": 12, "frequency_cm-1": 37, "speed_km_per_s": 3.5, "lifetime_ps": 5.8, "percent_of_heat": 8.4}, {"branch": 3, "at": "q = (1/5, 0, 0)", "equivalent_wavevectors": 6, "frequency_cm-1": 29, "speed_km_per_s": 3.5, "lifetime_ps": 8.9, "percent_of_heat": 7.5}, {"branch": 3, "at": "q = (0, 0, 1/9)", "equivalent_wavevectors": 2, "frequency_cm-1": 21, "speed_km_per_s": 3.5, "lifetime_ps": 27, "percent_of_heat": 6.6}, {"branch": 1, "at": "q = (1/5, 0, 0)", "equivalent_wavevectors": 6, "frequency_cm-1": 17, "speed_km_per_s": 2.2, "lifetime_ps": 17, "percent_of_heat": 5.8}, {"branch": 2, "at": "q = (1/5, 0, 0)", "equivalent_wavevectors": 6, "frequency_cm-1": 17, "speed_km_per_s": 2.3, "lifetime_ps": 15, "percent_of_heat": 5.7}, {"branch": 2, "at": "q = (1/5, 0, 1/9)", "equivalent_wavevectors": 12, "frequency_cm-1": 22, "speed_km_per_s": 2.2, "lifetime_ps": 10, "percent_of_heat": 5.7}, {"branch": 1, "at": "q = (1/5, 0, 1/9)", "equivalent_wavevectors": 12, "frequency_cm-1": 17, "speed_km_per_s": 1.8, "lifetime_ps": 14, "percent_of_heat": 5.5}, {"branch": 1, "at": "q = (1/5, 0, 2/9)", "equivalent_wavevectors": 12, "frequency_cm-1": 27, "speed_km_per_s": 2.1, "lifetime_ps": 7.9, "percent_of_heat": 3.2}], "heat_capacity_weighted_anharmonic_linewidth_percent_of_frequency": 4.7, "cubic_forces_at_classical_thermal_displacements_percent_of_harmonic": 25, "four_phonon_percent_of_heat_carrying_phonons_scattering": 11, "tunnelling_percent_of_conductivity": 33}, "structure": {"cell": {"a": 10.582, "c": 6.339}, "sites": [["La", "6c", 0.1456, 0.3749, 0], ["Mn", "2a", 0, 0, 0.2841], ["Al", "2b", "1/3", "2/3", 0.4156], ["Se", "2b", "1/3", "2/3", 0.7855], ["Se", "6c", 0.0942, 0.2391, 0.5428], ["Se", "6c", 0.0949, 0.5755, 0.2724]], "relaxed_in": "r²SCAN+rVV10", "starting_structure": "a guess, made by putting other elements into another crystal's structure, and relaxing or resizing it with learned potentials"}, "ground_state": {"method": "r²SCAN+rVV10", "program": "dft", "energy_above_hull_meV_per_atom": 0, "magnetic_order": "antiferromagnetic"}, "notes_on_the_results": {"notes": ["The conductivity would be 9% higher without four-phonon scattering, and unchanged in the relaxation-time approximation.", "Our own correction for the longest sound waves, which phono3py's mesh samples poorly, gives 13% of the conductivity.", "The grains' walls are taken to scatter every phonon. The conductivity in grains includes 0.24 W/(m K) of tunnelling, which was calculated again with the walls' scattering added to the modes' widths. The values by axis within one grain include tunnelling.", "Tunnelling isn't calculated again for the mean values without four-phonon scattering and with one isotope of each element, but is held at 0.24 W/(m K).", "By the fitted force constants, the lowest optical mode at Γ is 43 cm⁻¹, moving the atoms mostly perpendicular to c, with 61% of its kinetic energy on La and 37% on Se (23% on Se2 and 12% on Se3); and the lowest mode of the waves that double the cell, at M, is 34 cm⁻¹, moving the atoms mostly perpendicular to c, with 53% of its kinetic energy on La and 44% on Se (22% on Se3 and 17% on Se2). Under 40 cm⁻¹ the fit can be off by tens of cm⁻¹, and can hide a weak instability. A mode can be low because its atoms are heavy, so these shares needn't show which atom is held most loosely.", "At 600 K its phonons are strongly damped. Heat then also shifts their frequencies, which is left out, and can change the value by a third or more.", "A separate calculation of its harmonic spectrum, by frozen waves, found no imaginary mode at its own wavevectors."]}, "run_times": {"this_property": ["Drawing of randomly displaced supercells: 2 s on 4 vCPUs (AMD EPYC).", "r²SCAN+rVV10 single point, 62 runs (spin-polarised): from 37 s (72 atoms, 4 k-points) to 4.7 min (120 atoms, 12 k-points) on 16 vCPUs (AMD EPYC), summing to 77 min.", "PBEsol+U single point (24 atoms, 36 k-points, spin-polarised): 62 s on 4 vCPUs (AMD EPYC).", "PBEsol+U single point (24 atoms, 96 k-points, spin-polarised): 36 s on 16 vCPUs (AMD EPYC).", "PBEsol+U relaxation (24 atoms, 36 k-points, spin-polarised, 5 steps): 40 s on 16 vCPUs (AMD EPYC).", "PBEsol+U single point with band energies, 4 runs (24 atoms, 96 k-points, spin-polarised): from 60 s (bands at 26 k-points) to 70 s (bands at 42 k-points) on 16 vCPUs (AMD EPYC), summing to 4.3 min.", "PBEsol+U DFPT permittivity and Born charges with their ground state (24 atoms, 45 k-points, further k-points of its own for the field's response, spin-polarised): 4.1 min on 16 vCPUs (AMD EPYC).", "phono3py and FourPhonon, phonon Boltzmann transport with three-phonon scattering and randomly sampled four-phonon processes, after a fit of force constants to given forces (24 atoms, 225 three-phonon q-points): 3.2 min on 16 vCPUs (AMD EPYC).", "Together these used 24 vCPU-hours."]}}